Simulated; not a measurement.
{"material": "ZrO2, as a (011) film at +2% biaxial strain", "series": ["ZrO2, in a cell of 32 formula units, as a film at +2% strain: the film's plane changes", "Fluorite oxides, in a cell of 32 formula units, as a (011) film at +2% strain: the host changes", "ZrO2, in a cell of 32 formula units, as a (011) film: the strain changes"], "method": "Plane-wave PAW DFT in our DFT code, with static nuclei, in a neutral periodic cell of 32 formula units, Zr32O64. Structures were searched with the learned potential PET-MAD, which also proposed the steps, and relaxed on r²SCAN+rVV10's forces at the k-point (¼, ¼, ¼). Values in r²SCAN, PBEsol and LDA are each relaxed again in that functional, on its own lattice, and HSE06's are single points on the r²SCAN+rVV10 structures. Energies, gaps and charges are taken on four k-points that include Γ, after a search for lower electronic states, which also tries spin in the main method, and in the others if the gap is narrow. A gap is between the last filled and the first empty level there, a defect's included. The smooth cutoff is centred at 570 eV, or 510 eV in HSE06. The film is a bulk cell with no surfaces, whose plane is held at this strain from the same composition's stress-free polar phase (positive is tensile). It can stretch and shear out of that plane. The polar phase's long axis is a, its polar and spacer layers alternate along b, and its polar axis is c. Space groups are those of the pure oxides. Each phase was tested for a plateau by relaxing its atoms further, towards 0.001 eV/Å, and then its cell if they moved, and any fall of over 0.5 meV per formula unit was kept. Coordinations are Hoppe's effective ones, with their weighted bond lengths. Each rival phase is clamped to the same plane, in the lowest of the orientations that fit it best. The polar phase has the film's named orientation, and is listed again in its own lowest one, which is the fair match for its rivals. Lattices are in the first one's axes. The other methods keep the main one's orientations, which needn't be their lowest, as the functionals differ in how far they favour a denser one. A phase that wasn't found may last in an orientation that fits less well. Two cells' levels are lined up by the mean electrostatic potential at their O atoms. There is no vibrational, surface or interface energy.", "known_errors": ["The checks against measurements give mean differences, for r²SCAN+rVV10 unless another method is named. Our marks were set beforehand. A value's is in brackets, and changes between compositions or stresses have to be within 50% of their size, with 80% going the right way.", "The polar phase's lattice constants, against measured ones of HfO2 with Ce, Y or Zr and of ZrO2: 0.6% off on 16 values (mark 1%). This met our marks.", "The HSE06 gap, against a film of Hf0.5Zr0.5O2: 6% too high on 1 value (mark 10%). This met our marks.", "The tetragonal phase's energy over the monoclinic's at 0 K, against the heats of that change in hot HfO2 and ZrO2: 28% too high on 2 values (mark 30%); the change is 98% off. This missed our marks.", "Whether the dopants with which one lab found a high remanent polarisation (Y, La, Sr, Ba, Nd, Sm and Er) favour polar over monoclinic HfO2, at 6.25%, more than those with a low one (Al, Ga, In, Mg, Co and Ni): 42 of 42 pairs go the right way. This met our marks. The order within either group wasn't tested.", "Which way HfO2's phases move with more Y, Sr, Ba, Mg or Ce, against experiment: 5 of 6 go the right way. This met our marks. The wrong one is Mg's.", "Other dopants weren't checked, nor the effects of vacancies or strain.", "VASP's r²SCAN+rVV10 differs by 6% on 23 energies (of 36 meV per formula unit on average).", "In undoped crystals, on 33 energies (of 47 meV per formula unit on average), the differences from the RPA are 6% for r²SCAN+rVV10, 33% for r²SCAN, 13% for PBEsol, 35% for LDA and 50% for HSE06.", "A doped cell's stress-free phases are searched twice, the second time harder. So a lower form may remain.", "Another quasi-random arrangement of the dopants changed 84 energies between phases by 24% on average, and 28 meV per formula unit at most."], "energy_over_the_polar_phase_meV_per_formula_unit": {"monoclinic (P2₁/c)": {"r²SCAN+rVV10": 19.6, "r²SCAN": 23.7, "PBEsol": 13.9, "LDA": 13.6, "HSE06": 28.0, "methods_agree_on_the_sign": "yes"}, "antipolar orthorhombic (Pbca)": {"r²SCAN+rVV10": -1.5, "r²SCAN": 5.2, "PBEsol": -0.6, "LDA": -5.2, "HSE06": 9.5, "methods_agree_on_the_sign": "no"}, "tetragonal (P4₂/nmc)": {"r²SCAN+rVV10": 39.3, "r²SCAN": 37.7, "PBEsol": 40.6, "LDA": 40.4, "HSE06": 40.9, "methods_agree_on_the_sign": "yes"}, "best-oriented polar": {"r²SCAN+rVV10": 0.0, "r²SCAN": 0.0, "PBEsol": 0.0, "LDA": 0.0, "HSE06": 0.0, "methods_agree_on_the_sign": "too close to tell"}}, "lowest_of_these": {"r²SCAN+rVV10": "antipolar or polar or best-oriented polar (within 2 meV)", "r²SCAN": "polar or best-oriented polar (within 2 meV)", "PBEsol": "antipolar or polar or best-oriented polar (within 2 meV)", "LDA": "antipolar", "HSE06": "polar or best-oriented polar (within 2 meV)"}, "changes": {"from": "ZrO2, as a (011) film at 0% biaxial strain", "the monoclinic (P2₁/c) phase's energy over that of the polar phase in the film's named orientation, in meV per formula unit": {"r²SCAN+rVV10": -45.7, "r²SCAN": -25.7, "PBEsol": -37.6, "LDA": -57.7, "HSE06": -11.9, "methods_agree_on_the_sign": "yes"}, "the antipolar orthorhombic (Pbca) phase's energy over that of the polar phase in the film's named orientation, in meV per formula unit": {"r²SCAN+rVV10": 11.9, "r²SCAN": 14.5, "PBEsol": 10.2, "LDA": 7.7, "HSE06": 16.0, "methods_agree_on_the_sign": "yes"}, "the tetragonal (P4₂/nmc) phase's energy over that of the polar phase in the film's named orientation, in meV per formula unit": {"r²SCAN+rVV10": 7.2, "r²SCAN": 3.6, "PBEsol": 7.9, "LDA": 17.7, "HSE06": 4.0, "methods_agree_on_the_sign": "yes"}, "the best-oriented polar phase's energy over that of the polar phase in the film's named orientation, in meV per formula unit": {"r²SCAN+rVV10": 0.0, "r²SCAN": 0.0, "PBEsol": 0.0, "LDA": 0.0, "HSE06": 0.0, "methods_agree_on_the_sign": "too close to tell"}, "the polar phase's gap, in eV": {"r²SCAN+rVV10": -0.05, "r²SCAN": -0.01, "PBEsol": -0.05, "LDA": -0.08, "HSE06": -0.05, "methods_agree_on_the_sign": "too close to tell"}, "the polar phase's last filled and first empty levels, in eV": {"HSE06": [-0.03, -0.08]}}, "phases": {"polar orthorhombic (Pca2₁)": {"search": "PET-MAD relaxed 1 start, of which 1 kept this phase, and r²SCAN+rVV10 refined 1.", "r²SCAN+rVV10": {"a_b_c_A": [5.376, 5.066, 5.102], "angles_deg": [92.0, 90.0, 90.0], "volume_per_cation_site_A3": 34.72, "by_element": {"Zr": {"coordination": 6.6, "bond_A": 2.154, "bader_charge_e": 2.69}, "O": {"coordination": 3.3, "bond_A": 2.154, "bader_charge_e": -1.35}}, "mean_anion_shifts_from_fluorite_A": {"tetragonal_along_a": 0.377, "polar_along_c": 0.266, "antipolar_along_c": 0.268}, "mean_stress_in_the_plane_GPa": 6.5}, "r²SCAN": {"a_b_c_A": [5.392, 5.079, 5.117], "angles_deg": [92.0, 90.0, 90.0]}, "PBEsol": {"a_b_c_A": [5.362, 5.054, 5.087], "angles_deg": [92.1, 90.0, 90.0]}, "LDA": {"a_b_c_A": [5.318, 5.018, 5.046], "angles_deg": [92.1, 90.0, 90.0]}, "gap_eV": {"r²SCAN+rVV10": 4.35, "r²SCAN": 4.39, "PBEsol": 3.82, "LDA": 3.82, "HSE06": 5.47}}, "monoclinic (P2₁/c)": {"search": "PET-MAD relaxed 6 starts, of which 6 kept this phase, and r²SCAN+rVV10 refined 4.", "r²SCAN+rVV10": {"a_b_c_A": [5.376, 4.939, 5.049], "angles_deg": [94.2, 90.0, 90.0], "volume_per_cation_site_A3": 33.43, "by_element": {"Zr": {"coordination": 6.7, "bond_A": 2.14, "bader_charge_e": 2.68}, "O": {"coordination": 3.4, "bond_A": 2.136, "bader_charge_e": -1.34}}, "mean_stress_in_the_plane_GPa": -3.0}, "r²SCAN": {"a_b_c_A": [5.392, 4.943, 5.073], "angles_deg": [94.2, 90.0, 90.0]}, "PBEsol": {"a_b_c_A": [5.362, 4.922, 5.042], "angles_deg": [94.2, 90.0, 90.0]}, "LDA": {"a_b_c_A": [5.318, 4.897, 4.991], "angles_deg": [94.2, 90.0, 90.0]}, "gap_eV": {"r²SCAN+rVV10": 4.43, "r²SCAN": 4.39, "PBEsol": 3.84, "LDA": 3.89, "HSE06": 5.52}, "last_filled_and_first_empty_levels'_shifts_from_the_polar_phase_eV": {"HSE06": [-0.16, -0.11]}}, "antipolar orthorhombic (Pbca)": {"search": "PET-MAD relaxed 2 starts, of which 2 kept this phase, and r²SCAN+rVV10 refined 2.", "r²SCAN+rVV10": {"a_b_c_A": [5.376, 5.035, 5.103], "angles_deg": [92.4, 90.0, 90.0], "volume_per_cation_site_A3": 34.5, "by_element": {"Zr": {"coordination": 6.8, "bond_A": 2.166, "bader_charge_e": 2.69}, "O": {"coordination": 3.4, "bond_A": 2.164, "bader_charge_e": -1.35}}, "mean_stress_in_the_plane_GPa": 8.5}, "r²SCAN": {"a_b_c_A": [5.392, 5.046, 5.117], "angles_deg": [92.4, 90.0, 90.0]}, "PBEsol": {"a_b_c_A": [5.362, 5.024, 5.09], "angles_deg": [92.4, 90.0, 90.0]}, "LDA": {"a_b_c_A": [5.318, 4.99, 5.05], "angles_deg": [92.4, 90.0, 90.0]}, "gap_eV": {"r²SCAN+rVV10": 4.26, "r²SCAN": 4.25, "PBEsol": 3.73, "LDA": 3.76, "HSE06": 5.37}, "last_filled_and_first_empty_levels'_shifts_from_the_polar_phase_eV": {"HSE06": [-0.08, -0.18]}}, "tetragonal (P4₂/nmc)": {"search": "PET-MAD relaxed 1 start, of which 1 kept this phase, and r²SCAN+rVV10 refined 1.", "r²SCAN+rVV10": {"a_b_c_A": [5.376, 5.084, 5.083], "angles_deg": [92.0, 90.0, 90.0], "volume_per_cation_site_A3": 34.71, "by_element": {"Zr": {"coordination": 5.9, "bond_A": 2.132, "bader_charge_e": 2.69}, "O": {"coordination": 3.0, "bond_A": 2.132, "bader_charge_e": -1.34}}, "mean_stress_in_the_plane_GPa": 5.3}, "r²SCAN": {"a_b_c_A": [5.392, 5.094, 5.094], "angles_deg": [92.1, 90.0, 90.0]}, "PBEsol": {"a_b_c_A": [5.362, 5.069, 5.069], "angles_deg": [92.1, 90.0, 90.0]}, "LDA": {"a_b_c_A": [5.318, 5.034, 5.034], "angles_deg": [92.1, 90.0, 90.0]}, "gap_eV": {"r²SCAN+rVV10": 4.64, "r²SCAN": 4.62, "PBEsol": 4.03, "LDA": 4.04, "HSE06": 5.74}, "last_filled_and_first_empty_levels'_shifts_from_the_polar_phase_eV": {"HSE06": [-0.06, 0.21]}}, "best-oriented polar": {"search": "PET-MAD relaxed 2 starts, of which 2 kept this phase, and r²SCAN+rVV10 refined 2.", "r²SCAN+rVV10": {"a_b_c_A": [5.376, 5.066, 5.102], "angles_deg": [92.0, 90.0, 90.0], "volume_per_cation_site_A3": 34.72, "by_element": {"Zr": {"coordination": 6.6, "bond_A": 2.154, "bader_charge_e": 2.69}, "O": {"coordination": 3.3, "bond_A": 2.154, "bader_charge_e": -1.35}}, "mean_stress_in_the_plane_GPa": 6.5}, "r²SCAN": {"a_b_c_A": [5.392, 5.079, 5.117], "angles_deg": [92.0, 90.0, 90.0]}, "PBEsol": {"a_b_c_A": [5.362, 5.054, 5.087], "angles_deg": [92.1, 90.0, 90.0]}, "LDA": {"a_b_c_A": [5.318, 5.018, 5.046], "angles_deg": [92.1, 90.0, 90.0]}, "gap_eV": {"r²SCAN+rVV10": 4.35, "r²SCAN": 4.39, "PBEsol": 3.82, "LDA": 3.82, "HSE06": 5.47}, "last_filled_and_first_empty_levels'_shifts_from_the_polar_phase_eV": {"HSE06": [0.0, 0.0]}}, "non-polar orthorhombic (Pbcn)": {"not_found": "It wasn't found without stress, so it wasn't tried as a film."}}, "r²SCAN+rVV10_structure_of_the_polar_phase": {"cell_A": [[10.752, 0.0, 0.0], [0.0, 10.131, -0.167], [0.0, -0.193, 10.202]], "fractional_positions": {"Zr": "0.0164 0.0079 0.9993; 0.0164 0.0080 0.4993; 0.9853 0.2421 0.2507; 0.9853 0.2420 0.7507; 0.0164 0.5080 0.9993; 0.0164 0.5080 0.4993; 0.9853 0.7421 0.2507; 0.9853 0.7420 0.7507; 0.2336 0.0079 0.2493; 0.2336 0.0079 0.7493; 0.2647 0.2421 0.0007; 0.2647 0.2421 0.5007; 0.2336 0.5079 0.2493; 0.2336 0.5079 0.7493; 0.2647 0.7421 0.0007; 0.2647 0.7421 0.5007; 0.5164 0.0080 0.9993; 0.5164 0.0080 0.4993; 0.4853 0.2420 0.2507; 0.4853 0.2421 0.7507; 0.5164 0.5080 0.9993; 0.5164 0.5080 0.4993; 0.4853 0.7421 0.2507; 0.4853 0.7420 0.7507; 0.7336 0.0079 0.2493; 0.7336 0.0079 0.7493; 0.7647 0.2421 0.0007; 0.7647 0.2421 0.5007; 0.7336 0.5079 0.2493; 0.7336 0.5079 0.7493; 0.7647 0.7421 0.0007; 0.7647 0.7421 0.5007", "O": "0.1384 0.1408 0.1253; 0.1116 0.1408 0.3753; 0.1384 0.1408 0.6252; 0.1116 0.1408 0.8753; 0.0673 0.4060 0.1763; 0.1826 0.4059 0.4264; 0.0673 0.4060 0.6763; 0.1826 0.4059 0.9264; 0.1384 0.6408 0.1252; 0.1116 0.6408 0.3753; 0.1384 0.6408 0.6253; 0.1116 0.6408 0.8753; 0.0673 0.9060 0.1763; 0.1826 0.9059 0.4264; 0.0673 0.9059 0.6763; 0.1826 0.9059 0.9264; 0.3878 0.1069 0.1243; 0.3622 0.1068 0.3743; 0.3878 0.1069 0.6243; 0.3622 0.1069 0.8743; 0.3186 0.3415 0.1785; 0.4314 0.3415 0.4284; 0.3186 0.3415 0.6785; 0.4314 0.3415 0.9284; 0.3878 0.6069 0.1243; 0.3622 0.6068 0.3743; 0.3878 0.6068 0.6243; 0.3622 0.6069 0.8743; 0.3186 0.8415 0.1785; 0.4314 0.8415 0.4284; 0.3186 0.8415 0.6785; 0.4314 0.8415 0.9284; 0.6384 0.1408 0.1253; 0.6116 0.1408 0.3753; 0.6384 0.1408 0.6252; 0.6116 0.1408 0.8753; 0.5673 0.4059 0.1763; 0.6826 0.4059 0.4264; 0.5673 0.4060 0.6763; 0.6826 0.4059 0.9264; 0.6384 0.6408 0.1252; 0.6116 0.6408 0.3753; 0.6384 0.6408 0.6253; 0.6116 0.6408 0.8753; 0.5673 0.9060 0.1763; 0.6826 0.9059 0.4264; 0.5673 0.9060 0.6763; 0.6826 0.9059 0.9264; 0.8878 0.1068 0.1243; 0.8622 0.1068 0.3743; 0.8878 0.1068 0.6243; 0.8622 0.1068 0.8743; 0.8186 0.3415 0.1785; 0.9314 0.3415 0.4284; 0.8186 0.3415 0.6785; 0.9314 0.3415 0.9284; 0.8878 0.6068 0.1243; 0.8622 0.6069 0.3743; 0.8878 0.6068 0.6243; 0.8622 0.6068 0.8743; 0.8186 0.8415 0.1785; 0.9314 0.8415 0.4284; 0.8186 0.8415 0.6785; 0.9314 0.8415 0.9284"}}, "run_times": ["one phase's search with PET-MAD, and its r²SCAN+rVV10 relaxations in our DFT code, 5 runs (96 atoms): 53 to 155 s each on 4 vCPUs (AMD EPYC).", "tighter r²SCAN+rVV10 relaxations of the phases in our DFT code, 6 runs (96 atoms): 43 to 59 s each on 8 vCPUs (AMD EPYC, AMD EPYC 9755).", "one phase's r²SCAN+rVV10 relaxations in our DFT code as a clamped film, with starts and steps from PET-MAD, 5 runs (96 atoms): 102 to 227 s each on 8 vCPUs (AMD EPYC, AMD EPYC 9755, Intel Xeon).", "r²SCAN+rVV10 single points in our DFT code, with a search for lower electronic states and Bader charges (96 atoms): 1,551 s on 8 vCPUs (AMD EPYC 9755).", "the phases, bands and saddle relaxed again in r²SCAN, in our DFT code, with steps from PET-MAD (96 atoms): 1,586 s on 8 vCPUs (AMD EPYC 9755).", "tighter r²SCAN relaxations of the phases in our DFT code (96 atoms): 200 s on 8 vCPUs (AMD EPYC 9755).", "r²SCAN single points in our DFT code, with a search for lower electronic states (96 atoms): 843 s on 8 vCPUs (AMD EPYC 9755).", "the phases, bands and saddle relaxed again in PBEsol, in our DFT code, with steps from PET-MAD (96 atoms): 866 s on 8 vCPUs (AMD EPYC 9755).", "tighter PBEsol relaxations of the phases in our DFT code (96 atoms): 216 s on 8 vCPUs (AMD EPYC 9755).", "PBEsol single points in our DFT code, with a search for lower electronic states (96 atoms): 180 s on 8 vCPUs (AMD EPYC 9755).", "the phases, bands and saddle relaxed again in LDA, in our DFT code, with steps from PET-MAD (96 atoms): 1,230 s on 8 vCPUs (AMD EPYC 9755).", "tighter LDA relaxations of the phases in our DFT code (96 atoms): 184 s on 8 vCPUs (AMD EPYC 9755).", "LDA single points in our DFT code, with a search for lower electronic states (96 atoms): 143 s on 8 vCPUs (AMD EPYC 9755).", "HSE06 single points in our DFT code, with a search for lower electronic states (96 atoms): 56 s on one H100."]}